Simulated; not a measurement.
{"formula": "Ba3ZnON2", "space_group": "P4/mmm", "property": "point defect", "of": {"defect": "Zn vacancy"}, "method": {"name": "HSE06 supercell at one k-point, with the atoms held where r²SCAN left them after a search in PBEsol, and corrected for its size", "program": "VASP 6.6.1, with our DFT code for the band gap and the permittivities, and pydefect 0.10.1 for the correction"}, "notes": ["Charges from +4 to −2 were calculated, in a supercell of 56 atoms whose images lie 11.6 Å apart. There, at one mean-value k-point, away from Γ, VASP relaxed 32 defect structures with PBEsol, and then, with r²SCAN, the best at each charge that the defect held. A relaxation stops, often at its first step in the second functional, once it is predicted to gain under 4 meV more in the first or 8 meV in the second, and that gain is counted. One that runs out of steps may have up to 50 meV left. The size correction (after Kumagai and Oba) uses a static permittivity of 53 to 56 by axis.", "VASP then ran HSE06 on six of the defect's structures and on the perfect cell, with the atoms held. Those are the states that were stable in r²SCAN or might become so, and the hybrid hasn't tested any other charge. The valence-band top is the perfect cell's highest level, moved by r²SCAN's step from its k-point to the true top, and the gap of 1.3 eV is HSE06's by our DFT code.", "At a charge of 0 or above, the vacancy's holes can bond the anions around it in many ways. So further starting structures brought those anions together, or moved one towards the empty site. The most promising new structures, if any, were also relaxed in r²SCAN, and count where it finds them clearly lower. A still lower one isn't ruled out.", "Each charge's spin was chosen at a k-point that splits degenerate levels, and in PBEsol unless another came close there, so a higher one may be the true one. Only the nearest neighbours are listed, so longer bonds may be left out."], "caution": "Some of these results are doubtful; see the notes after them.", "values": {"host_band_gap_eV": 1.29, "stable_charges": null, "transition_levels": [{"charges": "+3/+2", "above_valence_band_eV": 0.57, "below_conduction_band_eV": 0.72}, {"charges": "+2/+1", "above_valence_band_eV": null, "below_conduction_band_eV": null}, {"charges": "+1/0", "above_valence_band_eV": null, "below_conduction_band_eV": null}]}, "structure": {"cell": {"a": 4.107, "c": 9.167}, "sites": [["Ba", "1a", 0, 0, 0], ["Ba", "2h", 0.5, 0.5, 0.2818], ["Zn", "1b", 0, 0, 0.5], ["O", "1c", 0.5, 0.5, 0], ["N", "2g", 0, 0, 0.3011]], "relaxed_in": "r²SCAN", "starting_structure": "a calculated one from the Materials Project"}, "ground_state": {"method": "r²SCAN", "program": "our DFT code", "energy_above_hull_meV_per_atom": 9, "magnetic_order": "none"}, "notes_on_the_results": {"notes": ["As the Fermi level rises through the gap, the defect's charge seems to go from +3 to +2, then +1, then 0. (+3/+2) lies 0.57 eV above the valence-band top and 0.72 eV below the conduction-band bottom. (+2/+1) isn't settled: at a charge of +1, a further electron may well be held like the one before it, but this method can't show by how much. (+1/0) isn't settled: at a charge of +1, a further electron may well be held like the one before it, but this method can't show by how much. It isn't known whether the defect can turn negative.", "Counting from the valence-band top, the study from r²SCAN's energies, in the same gap, has (+4/+3) at 0.13 eV; (+3/+2) at 0.47 eV; (+2/0) unsettled at 1.20 eV. Not all of that study's levels are settled.", "At a charge of +2, with two unpaired electrons and 78% of the atoms' spin on two N, one N atom nearby moves 2.5 Å, into the empty site, and then has 1 N at 1.24 Å. At a charge of +3, with one unpaired electron and 89% of the atoms' spin on two N, one N atom nearby moves 2.2 Å, into the empty site, and then has 1 N at 1.18 Å.", "At a charge of +4, HSE06 leaves a force of 2.0 eV/Å, net of any in the perfect cell, on an atom of a localised state that misses being stable by 0.13 eV, so that state might gain up to some tenths of an eV by relaxing.", "These further numbers aren't settled. By HSE06's own states, at +4, +3, +2, +1, 0 and −1, (+2/+1) lies 0.05 eV inside the conduction band, and (+1/0) lies 0.07 eV inside the conduction band. The energy of so spread an electron depends on the cell. At its one k-point, the perfect crystal's lowest empty level lies 0.33 eV above the conduction-band bottom, and the electron gains up to 0.11 eV by exchange with itself.", "In r²SCAN another spin lay about as low at a charge of +4. The hybrid wasn't run with that spin, so such a charge may be more stable than it seems here.", "The remaining notes are on the crystal's structure and ground state.", "At its size, the gap in r²SCAN is typically 20 to 40% too narrow, by our tests, and can be under half the real one."], "on_the_method": {"known_error": "This sort of defect wasn't checked systematically, but donors' levels deeper than 0.1 eV were 0.3 eV from measured ones on average, and anion vacancies' 0.5 eV."}}, "run_times": {"this_property": ["Our DFT code, r²SCAN single point (7 atoms, 64 k-points): 7 s on 4 vCPUs (Intel Xeon).", "Our DFT code, HSE06 single point with band energies (7 atoms, 147 k-points, bands at 2 k-points): 57 s on 16 vCPUs (Intel Xeon).", "Our DFT code, r²SCAN single point with band energies (7 atoms, 128 k-points, bands at 4 k-points): 9 s on 4 vCPUs (Intel Xeon).", "Our DFT code, r²SCAN DFPT Γ-point phonons, permittivity and Born charges with their ground state (7 atoms, 256 k-points, further k-points of its own for the field's response): 50 s on 16 vCPUs (AMD EPYC).", "Our DFT code, r²SCAN DFPT Γ-point phonons with their ground state (7 atoms, 968 k-points): 51 s on 16 vCPUs (AMD EPYC).", "pydefect, finite-size charge corrections, 41 runs: 2 to 4 s each on 4 vCPUs, summing to 98 s.", "Its runs, timed or not, include those on the perfect crystal, and the semilocal search for the defect's structures."]}}